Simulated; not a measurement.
{"formula": "InGaAl2O6", "space_group": "C2/c", "property": "spin–orbit splittings at the band edges", "method": {"name": "r²SCAN with spin–orbit coupling", "program": "dft", "known_error": "In our tests on 11 semiconductors with no atom heavier than tellurium, r²SCAN's split-off energies were typically 5% under the measured ones (in Carrier and Wei, arXiv:cond-mat/0403409), while its gaps are usually too narrow, and its spin splittings have had only one test against measurement (Sakano et al., arXiv:1205.3005)."}, "notes": ["The bands, and so the gap, were made self-consistent with spin–orbit coupling, with no atom moved.", "The crystal has an inversion, which with time reversal keeps every level twofold, so no band's spins are split.", "The remaining notes are on the crystal's structure and ground state.", "The gap of an oxide of Zn, Cd, In or tetravalent Sn in r²SCAN is often half the real one."], "structure": {"cell": {"a": 8.796, "b": 10.137, "c": 5.746, "beta": 115.26}, "sites": [["In", "4e", 0, 0.1039, 0.25], ["Ga", "4e", 0, 0.8022, 0.25], ["Al", "8f", 0.1332, 0.4234, 0.1808], ["O", "8f", 0.109, 0.252, 0.0839], ["O", "8f", 0.1161, 0.4431, 0.4733], ["O", "8f", 0.1305, 0.073, 0.6706]], "relaxed_in": "r²SCAN", "starting_structure": "a calculated one from the Alexandria database"}, "values": {"r²SCAN_gap_without_the_coupling_eV": 2.48, "r²SCAN_gap_with_the_coupling_eV": 2.49, "valence_top_at": "Γ", "conduction_bottom_at": "Γ", "valence_spin_splitting_meV": 0, "valence_spin_splitting_coefficient_α_eV_Å": 0, "conduction_spin_splitting_meV": 0, "conduction_spin_splitting_coefficient_α_eV_Å": 0}, "ground_state": {"method": "r²SCAN", "program": "dft", "energy_above_hull_meV_per_atom": 104, "magnetic_order": "none"}, "notes_on_the_results": {"notes": ["Without the coupling, neither edge is a threefold level that lies clear of the other bands, so no split-off energy is given."]}, "run_times": {"this_property": ["r²SCAN+SOC single point with band energies (20 atoms, 36 k-points, with a search for the band edges over many further k-points): 9 s on 16 vCPUs (AMD EPYC)."]}}